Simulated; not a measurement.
{"formula": "C6H10Cl2N4", "space_group": "P2_1/c", "property": "band gap", "method": {"name": "HSE06, without phonons or spin–orbit coupling, but for the values that name the coupling", "program": "dft", "known_error": ""}, "notes": ["Coordinates of k are in the reciprocal axes of the conventional cell."], "values": {"band_gap_eV": 1.77, "gap_type": "direct", "valence_top_at": "zone-boundary point k = (0.5, 0, 0)", "conduction_bottom_at": "zone-boundary point k = (0.5, 0, 0)", "least_direct_gap_eV": 1.77, "band_gap_with_spin_orbit_eV": 1.77}, "structure": {"cell": {"a": 5.298, "b": 7.274, "c": 11.641, "beta": 108.35}, "sites": [["C", "4e", 0.0135, 0.1461, 0.4201], ["C", "4e", 0.1654, 0.6543, 0.0038], ["C", "4e", 0.1697, 0.5089, 0.927], ["H", "4e", 0.0952, 0.6004, 0.6607], ["H", "4e", 0.1391, 0.2258, 0.7941], ["H", "4e", 0.3032, 0.5154, 0.8731], ["H", "4e", 0.331, 0.5939, 0.569], ["H", "4e", 0.4322, 0.6936, 0.4534], ["N", "4e", 0.0243, 0.2133, 0.8497], ["N", "4e", 0.3193, 0.7014, 0.5106], ["Cl", "4e", 0.3732, 0.1439, 0.1816]], "relaxed_in": "r²SCAN+rVV10", "starting_structure": "a measured one from the Crystallography Open Database"}, "ground_state": {"method": "r²SCAN+rVV10", "program": "dft", "energy_above_hull_meV_per_atom": 154, "band_gap_eV": 1.12, "magnetic_order": "none"}, "notes_on_the_results": {"notes": ["Spin–orbit coupling doesn't change the gap in r²SCAN on this structure, and so is taken not to change HSE06's."]}, "run_times": {"this_property": ["HSE06 single point with band energies (44 atoms, 36 k-points, bands at 4 k-points): 19 s on 32 vCPUs (AMD EPYC).", "r²SCAN single point (44 atoms, 24 k-points): 6 s on 4 vCPUs (AMD EPYC).", "r²SCAN single point (44 atoms, 105 k-points): 9 s on 16 vCPUs (AMD EPYC).", "r²SCAN single point with band energies, 3 runs (44 atoms, 24 k-points): from 6 s (bands at 28 k-points) to 11 s (bands at 33 k-points) on 16 vCPUs (AMD EPYC), summing to 27 s.", "r²SCAN+SOC single point with band energies (44 atoms, 24 k-points, with a search for the band edges over many further k-points): 25 s on 16 vCPUs (AMD EPYC).", "Together these used 27 vCPU-minutes.", "Of these, the runs added for a study of the band edges with spin–orbit coupling (methods run: r²SCAN, r²SCAN+SOC) used 17 vCPU-minutes.", "A calculation may also rest on runs that weren't added for it."]}}